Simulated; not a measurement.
{"formula": "Ca2PaH8", "space_group": "Immm", "property": "Bader charges", "method": {"name": "r²SCAN, with Bader's analysis of the density", "program": "our DFT code", "known_error": "In our tests on over 100 crystals, our DFT code's and VASP's mean charges of an element differed by 0.01 e in the median, and by about 0.3 e at most, in perchlorates, where our DFT code's match a calculation with all the electrons."}, "notes": ["Sites are numbered by element in the order of the structure's list, and are given only where an element's atoms differ by 0.05 e or more.", "A Bader charge is not an oxidation state: in a salt it's usually smaller, and in an alloy it also counts how the atoms share the space.", "Our own script averages the atoms' charges, and gives any maximum of the density on a bond between two like atoms of a non-metal or metalloid to those atoms.", "Electrons between the atoms, as in an electride, count as an atom's unless the density has a maximum there.", "The values leave out spin–orbit coupling.", "The remaining notes are on the crystal's structure and ground state.", "Few compounds of Pa have been made, so a missing competing phase is likelier than usual.", "A partly filled 5f shell has several states in r²SCAN, and a calculation can end in one that is up to 0.1 eV per atom above the lowest, with another gap and another ranking of the magnetic orders. In our tests, r²SCAN's volumes for metals with moments on uranium, plutonium or americium ran from 6% too small to 15% too large.", "The ground state's moments on protactinium are the spins alone, without the orbital moments that spin–orbit coupling brings. The real moments on protactinium, and their order, may be quite different, and in many such metals they vanish.", "r²SCAN can give a metal moments that are too large, or that the real one lacks, and can choose the wrong order."], "caution": "The crystal's structure or ground state is in some doubt; see the notes after the results.", "values": {"mean_charges_e": {"Ca": 1.49, "Pa": 2.1, "H": -0.64}, "charges_of_unlike_sites_e": {"H1": -0.62, "H2": -0.56, "H3": -0.68}, "mean_basin_volumes_Å3": {"Ca": 12.7, "Pa": 18.9, "H": 8.5}}, "structure": {"cell": {"a": 3.589, "b": 5.601, "c": 11.157}, "sites": [["Ca", "4i", 0, 0, 0.3219], ["Pa", "2a", 0, 0, 0], ["H", "4h", 0, 0.2307, 0.5], ["H", "4j", 0.5, 0, 0.1365], ["H", "8l", 0, 0.2591, 0.1536]], "relaxed_in": "r²SCAN", "starting_structure": "a calculated one from the Alexandria database"}, "ground_state": {"method": "r²SCAN", "program": "our DFT code", "energy_above_hull_meV_per_atom": 0, "magnetic_order": "ferromagnetic", "kind_of_order_is_decided_in_this_method": false}, "notes_on_the_results": {"notes": ["The remaining notes are on the crystal's structure and ground state.", "The magnetic order is undecided, since an order that lay near or below parallel spins in rougher runs has no final run on this structure.", "The ground state's Fermi level lies about 0.4 eV above a gap of about 1.8 eV, with 1 electron between them for every 11 atoms. DFT can miss strong correlation in the 5f bands of protactinium, so the real states at the Fermi level may be quite different."]}, "run_times": {"this_property": ["Our DFT code, r²SCAN single point with Bader charges (44 atoms, 256 k-points, spin-polarised): 16 min on 32 vCPUs (Intel Xeon)."]}}